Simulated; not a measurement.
{"formula": "Cr3Ti4(PO4)6", "space_group": "P-1", "property": "electronic permittivity and Born charges", "method": {"name": "HSE06 perturbation theory, with the ions held, on the structure from r²SCAN+U (U = 1 eV on Cr and 1.4 eV on Ti), in its magnetic order", "program": "dft", "known_error": "In our tests of HSE06 on 15 magnetic insulators, beside four in which it gave no value or didn't finish, the electronic permittivity was typically 6% from the measured one, and no crystal's mean error was much over 10%, except in two compounds of Eu, whose values were 20 and 51% too high."}, "notes": ["The indices and the reflectance, at normal incidence, hold well below the gap and above the vibrations, and the polarisability is by Clausius and Mossotti's relation. A single permittivity is a mean over directions, and the single index and the reflectance follow from the mean electronic permittivity. The principal indices are listed lowest first, and the birefringence is their spread.", "Tensors have x along a and y in the plane of a and b, and a Born tensor is that of the atom at its site's listed position, with a row for each direction of the field. An element's sites are numbered in the structure's order.", "The structure's stability wasn't tested in HSE06.", "The remaining notes are on the crystal's structure and ground state.", "In our tests on oxides, the gap in r²SCAN with a U missed measured ones by 0.5 eV on average, and was about as often too wide as too narrow.", "r²SCAN+U can choose the wrong magnetic order, or give one to a crystal that really has none."], "values": {"electronic_permittivity": 3.21, "refractive_index": 1.79, "principal_refractive_indices": [1.761, 1.804, 1.812], "birefringence": 0.05, "reflectance_below_the_gap": 0.081, "electronic_polarisability_Å3_per_formula_unit": 43.5, "electronic_permittivity_tensor": [[3.24, 0, -0.06], [0, 3.26, -0.04], [-0.06, -0.04, 3.14]], "born_charges_e": [{"site": "Cr1", "mean": 2.41, "tensor": [[2.12, -0.1, -0.17], [-0.22, 2.97, 0.09], [-0.3, -0.09, 2.14]]}, {"site": "Cr2", "mean": 2.26, "tensor": [[2.44, -0.14, -0.16], [-0.09, 2.55, 0.04], [-0.17, -0.03, 1.78]]}, {"site": "Ti1", "mean": 3.95, "tensor": [[4.74, 0.06, -0.29], [0.13, 3.53, 0.21], [-0.18, 0.07, 3.56]]}, {"site": "Ti2", "mean": 3.75, "tensor": [[3.46, 0.14, -0.13], [0.04, 3.96, -0.84], [-0.16, -0.52, 3.83]]}, {"site": "P1", "mean": 3.97, "tensor": [[4.15, -0.26, 0.1], [-0.15, 3.6, -0.15], [0.11, 0.02, 4.15]]}, {"site": "P2", "mean": 3.96, "tensor": [[3.97, 0.2, 0.01], [0.01, 4.13, 0.2], [0.12, 0.36, 3.78]]}, {"site": "P3", "mean": 4.35, "tensor": [[4.78, -0.04, 0.1], [0.12, 4.31, -0.12], [-0.01, -0.44, 3.97]]}, {"site": "O1", "mean": -1.9, "tensor": [[-2.21, 0.36, -0.31], [0.37, -1.64, 0.64], [-0.33, 0.69, -1.84]]}, {"site": "O2", "mean": -1.96, "tensor": [[-1.23, 0.1, 0.34], [-0.01, -1.8, 0.37], [0.32, 0.12, -2.85]]}, {"site": "O3", "mean": -1.71, "tensor": [[-1.39, 0.62, 0.3], [0.59, -2.15, -0.54], [0.32, -0.56, -1.57]]}, {"site": "O4", "mean": -1.89, "tensor": [[-2.59, -0.49, 0.12], [-0.42, -1.9, -0.16], [0.1, -0.26, -1.19]]}, {"site": "O5", "mean": -1.85, "tensor": [[-1.16, 0.14, 0.12], [0.18, -2.65, -1.15], [0.12, -1.08, -1.74]]}, {"site": "O6", "mean": -1.84, "tensor": [[-1.34, -0.33, 0.43], [-0.31, -1.7, -0.1], [0.43, -0.17, -2.47]]}, {"site": "O7", "mean": -2.12, "tensor": [[-3.81, 0.06, 0.72], [-0.06, -1.14, -0.02], [0.75, -0.02, -1.41]]}, {"site": "O8", "mean": -2.11, "tensor": [[-2.72, 0.55, -0.46], [0.46, -1.65, 0.7], [-0.44, 0.74, -1.95]]}, {"site": "O9", "mean": -1.82, "tensor": [[-1.21, 0.04, -0.19], [-0.01, -2.64, -0.64], [-0.18, -0.31, -1.6]]}, {"site": "O10", "mean": -2.12, "tensor": [[-3.23, -0.02, -0.69], [0.08, -1.22, 0.24], [-0.65, 0.31, -1.91]]}, {"site": "O11", "mean": -2.2, "tensor": [[-1.2, -0.2, 0.09], [-0.19, -2.98, 1.64], [0.08, 1.54, -2.42]]}, {"site": "O12", "mean": -1.92, "tensor": [[-2.51, -0.73, -0.01], [-0.64, -2.08, -0.35], [-0.06, -0.43, -1.18]]}]}, "structure": {"cell": {"a": 6.38, "b": 8.105, "c": 9.475, "alpha": 105.95, "beta": 106.82, "gamma": 101.64}, "sites": [["Cr", "1a", 0, 0, 0], ["Cr", "2i", 0.2589, 0.8023, 0.2663], ["Ti", "2i", 0.0365, 0.7079, 0.5176], ["Ti", "2i", 0.3887, 0.4584, 0.1202], ["P", "2i", 0.1012, 0.5997, 0.84], ["P", "2i", 0.2259, 0.1412, 0.7698], ["P", "2i", 0.4107, 0.2412, 0.3784], ["O", "2i", 0.0241, 0.1924, 0.6714], ["O", "2i", 0.0823, 0.5583, 0.666], ["O", "2i", 0.1247, 0.7914, 0.9266], ["O", "2i", 0.1167, 0.5286, 0.1618], ["O", "2i", 0.1988, 0.9452, 0.698], ["O", "2i", 0.2221, 0.189, 0.9398], ["O", "2i", 0.2601, 0.2958, 0.471], ["O", "2i", 0.308, 0.5415, 0.9228], ["O", "2i", 0.3011, 0.048, 0.2625], ["O", "2i", 0.3498, 0.7284, 0.5025], ["O", "2i", 0.4341, 0.3611, 0.2793], ["O", "2i", 0.4567, 0.2581, 0.7746]], "relaxed_in": "r²SCAN+U (U = 1 eV on Cr and 1.4 eV on Ti)", "starting_structure": "a calculated one from the Materials Project"}, "ground_state": {"method": "r²SCAN+U", "program": "dft", "energy_above_hull_meV_per_atom": 21, "magnetic_order": "antiferromagnetic"}, "run_times": {"this_property": ["HSE06 single point (74 atoms, 8 k-points, spin-polarised): 98 min on 16 vCPUs (Intel Xeon).", "HSE06 DFPT permittivity and Born charges with their ground state (74 atoms, 8 k-points, further k-points of its own for the field's response, spin-polarised): 70 min on 32 vCPUs (Intel Xeon).", "Together these used 64 vCPU-hours."]}}